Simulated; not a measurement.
{"title": "HF breaking the last Si–Si back bond of (*Si)SiF₃, on Si₀.₅Ge₀.₅(100)-(2×1), with one F on each dimer atom (after 2 F₂), at site 2", "sort": "cleavage of the last back bond", "process": "chemical etching, by neutral molecules or atoms in a vacuum, with no ions, light or solvent", "equation": "(*Si)SiF₃ + HF(g) → *SiH + SiF₄(g)", "notation": "A star marks an atom that is bound to the rest of the solid, a dot a dangling bond, and (g) one molecule or atom in the gas.", "surface": "Si₀.₅Ge₀.₅(100)-(2×1), with one F on each dimer atom. It was made from the H-ended face, with F in place of each H. The surface had already been through (*Ge)(*GeF)(*Si)SiF + F₂(g) → (*Ge)(*Si)SiF₂ + *GeF₂. Then came (*Ge)(*Si)SiF₂ + F₂(g) → (*Si)SiF₃ + *GeF. Each earlier step gave the lowest such product that a search found, whatever its barrier.", "molecules": ["HF, hydrogen fluoride"], "series": [{"series": "A molecule breaks one of a surface atom's bonds (the proton's relay: none; the surface: Si₀.₅Ge₀.₅(100)-(2×1), with one F on each dimer atom; the site: 2; the bond: to *Si (a back bond); the atom's end groups: F₃; the atom's bonds to the solid: 1; the earlier steps: 2 × F₂)", "what_changes": "the etchant", "here": "HF"}, {"series": "A molecule breaks one of a surface atom's bonds (the etchant: HF; the proton's relay: none; the atom's end groups: F₃; the atom's bonds to the solid: 1; the earlier steps: 2 × F₂; the kind of bond: one to the solid)", "what_changes": "the surface and its site", "here": "Si₀.₅Ge₀.₅(100)-(2×1), with one F on each dimer atom; site 2; (*Si)SiF₃; bond to *Si (a back bond)"}, {"series": "A molecule breaks one of a surface atom's bonds (the etchant: HF; the proton's relay: none; the surface: Si₀.₅Ge₀.₅(100)-(2×1), with one F on each dimer atom; the site: 2; the atom's end groups at first: F; the kind of bond: one to the solid; the earlier steps' gas: F₂)", "what_changes": "the number of earlier steps on that atom, and where an atom has unlike bonds the one that breaks", "here": "2, (*Si)SiF₃, bond to *Si (a back bond)"}, {"series": "A molecule breaks one of a surface atom's bonds (the etchant: HX; the proton's relay: none; the surface: Si₀.₅Ge₀.₅(100)-(2×1), with one X on each dimer atom; the site: atom 49, (*Si)SiX₃; the bond: to *Si (a back bond); the atom's end groups: X₃; the atom's bonds to the solid: 1; the earlier steps: 2 × X₂)", "what_changes": "the halogen X", "here": "F"}], "method": {"slab": "The slab was cut from the bulk crystal, with 7 atomic layers and an H-capped back. The lowest 2 layers and their H are held. For this record DFT relaxed all but the 32 held atoms of the slab's 84 (Ge₂₈Si₂₈H₁₆F₁₂), in a periodic cell of 11.07 by 11.07 Å at 90° (1.22 nm²) that is 25 Å high.", "dft": "Plane-wave PAW DFT, with a cutoff of 570 eV (around which the plane waves fade out), a 2×2 mesh of k-points shifted from Γ by 0.5 and 0.5 of a step, Gaussian smearing of 0.01 eV and a dipole correction. Each gas is one molecule in a box, at the same cutoff. Structures were converged on r²SCAN+rVV10's own forces, to 0.03 eV/Å unless a doubt says otherwise, by our optimiser, in which a learned potential only chooses the next point. Each energy is then a single point with a search for lower electronic states, magnetic ones included. The values in HSE06-D3(BJ), rev-vdW-DF2, RPBE and ωB97M-V are such single points on r²SCAN+rVV10's structures, and not those methods' own minima or saddles. RPBE has no dispersion term, so can put a state that dispersion binds, as it does a large adsorbed molecule, far too high.", "search": "Paths were searched with the potential PET-MAD (PET-MAD-S 1.6, learned from r²SCAN without spin), with D3(BJ) added. From 1 choice of reacting atoms it relaxed 286 poses with the bonds half made, tried to climb from 5 of them to saddles, and drove the bonds from 30 other starts, and found 3 paths, repeats included. One of the lowest paths was then tried in DFT. A path, or another reaction altogether, may exist. Beside those counts, a second search from 22 new starts, with another learned potential, offered DFT no further path. The lowest product was also sought by a second search, from new starts.", "zero_point_terms": "They are harmonic, from the vibrations of 10 atoms at and around the reacting bonds, with all the others held.", "warnings": "The optimiser's points go through the program's interface for dynamics, which can warn of a trajectory's energy whenever the search jumps to an unrelated structure. A real change of electronic state at a given structure shows against its single point, and is then listed as a doubt."}, "known_errors": ["Where 17 saddles from the same search were set against experiments, mostly for small molecules on silicon and metals, r²SCAN+rVV10's energy from the gas was off by 0.38 eV on average (70% of their mean size), and too low in 16. Against seven measured activation energies of eliminations from silanes, halodisilanes and germanes in the gas, r²SCAN+rVV10 with zero-point terms was off by 0.18 eV on average (8%), and missed our mark on the changes between like reactions (0.28 eV off, or about 100% of their mean size). On those molecules ωB97M-V (7%) and CCSD(T) (5%) met our marks. The highest step of one atom's removal didn't predict the measured activation energies of eight whole etches of Si and SiO₂, and missed our mark. Three of those, all by halogens or their atoms, had a stage for which no path to a stable product was found, and the other five were off by 0.8 eV on average (about 80%).", "In a random 44 steps with a whole barrier, a harder search from another seed moved that by a mean 0.04 eV (3%), and lowered no highest saddle by over 0.05 eV, but in two it found only a barrier 0.3 or 0.5 eV (5 or 48%) higher. Of eight with a partial or stray path, it lowered one by 1.05 eV (75% of those barriers' mean). Of 11 with no barrier, it gave a saddle in one. ", "Energies are electronic ones, extrapolated to no smearing, with no zero-point, thermal or entropy terms and no spin–orbit coupling. They hold for this slab and coverage, and the slab's size wasn't varied for this case.", "A surface that earlier steps prepared may not be in its lowest form. ", "The earlier steps leave the group in a pit, where its neighbours' new atoms can press on it, and its leaving relieves that strain. "], "doubts": ["The alloy is one random arrangement, with each layer half Ge and every dimer Si–Ge, whereas Ge gathers at a real face."], "reacting_bonds": {"mechanism_searched": "The reacting Si atom gains F, and the Si atom from which it parts gains H.", "where_the_product's_search_began": "directly", "bonds_to_form": ["Si49–F85", "Si42–H86"], "bonds_to_break": ["F85–H86", "Si49–Si42"]}, "outcome": "No path for this step was found, so the barrier is unknown. The search ended thus: “A fragment took another site first.” The product is the lowest that a separate search with the potential found, relaxed by DFT.", "values": [{"quantity": "barrier", "definition": "No path was found.", "eV": null}, {"quantity": "adsorption energy", "definition": "The energy of the adsorbed complex less that of the reactants apart. It's negative where the gas binds, before it reacts. Only places near the reacting sites were searched.", "eV": {"r²SCAN+rVV10": -0.54, "HSE06-D3(BJ)": -0.41, "rev-vdW-DF2": -0.43, "RPBE": 0.02, "ωB97M-V": -0.53}, "agreement": "The slab's 4 methods with dispersion agree on the sign, and span 0.13 eV, or 24% of r²SCAN+rVV10's value.", "zero_point_term_to_add_eV": {"r²SCAN+rVV10": 0.07}}, {"quantity": "reaction energy", "definition": "The energy of the products apart less that of the reactants apart. It's negative where the step releases energy.", "eV": {"r²SCAN+rVV10": -1.34, "HSE06-D3(BJ)": -1.29, "rev-vdW-DF2": -1.33, "RPBE": -1.99, "ωB97M-V": -1.32}, "agreement": "The slab's 4 methods with dispersion agree on the sign, and span 0.05 eV, or 4% of r²SCAN+rVV10's value. RPBE, without dispersion, has the same sign as r²SCAN+rVV10.", "zero_point_term_to_add_eV": {"r²SCAN+rVV10": 0.01}}], "states": {"about": "All of these are r²SCAN+rVV10's, unless a key names another method. An atom's number is its place in the cell, and a bonded neighbour is any atom within about 1.3 times the sum of the covalent radii, which at a saddle can be a mere contact. Energies count from the surface before the step, with any arriving gas far away. Stiff vibrations are the harmonic ones above 1300 cm⁻¹, of the atoms around the reacting bonds alone. Bader's charges are left out where their basins were doubtful, and on a slab with covalent bonds between like atoms, where their signs can mislead. Löwdin's are on another scale, and are too positive by the electrons that their orbitals miss, as their mean shows. A slab's gap and edges are those of the whole thin slab at its k-points, surface states and underside included, so they aren't the material's own. Those points omit Γ, so they can overstate even the slab's gap, and serve only to compare states. Where a molecule has no bound empty level, its LUMO is a state of its box. The dipole is the whole cell's, and is positive where its positive end is on top.", "in_order": [{"state": "the surface before the step", "is": "a minimum", "lengths_Å": {"Si49–Si42": 2.34}, "bonded_neighbours_Å": {"Si42": "Si49 2.34, Si34 2.36, Si37 2.38, Ge50 2.40", "Si49": "F83 1.56, F81 1.59, F73 1.60, Si42 2.34"}, "loewdin_charges_e": {"Si42": -0.07, "Si49": 1.72, "mean of all atoms": 0.04}, "gap_eV": {"r²SCAN+rVV10": 1.65, "HSE06-D3(BJ)": 2.07}, "band_edges_from_the_vacuum_eV": {"r²SCAN+rVV10": {"highest_filled": -7.17, "lowest_empty": -5.52}, "HSE06-D3(BJ)": {"highest_filled": -7.53, "lowest_empty": -5.46}}, "dipole_e_Å": -1.48}, {"state": "the arriving gas", "is": "a molecule of HF", "lengths_Å": {"F85–H86": 0.92}, "stiff_vibrations_per_cm": [4095], "bonded_neighbours_Å": {"F85": "H86 0.92", "H86": "F85 0.92"}, "loewdin_charges_e": {"F85": -0.46, "H86": 0.53, "mean of all atoms": 0.04}, "homo_lumo_gap_eV": {"r²SCAN+rVV10": 9.73, "HSE06-D3(BJ)": 10.74}}, {"state": "the adsorbed complex", "is": "a minimum off the path, the lowest that was found with the gas whole, which may lie at another site", "energy_eV": -0.54, "lengths_Å": {"F85–H86": 0.95, "H86–F80": 1.6, "F85–Si53": 2.73}, "stiff_vibrations_per_cm": [3448], "bonded_neighbours_Å": {"Si53": "F77 1.59, Ge46 2.37, Ge45 2.39, Ge50 2.44", "F80": "Ge56 1.79", "F85": "H86 0.95", "H86": "F85 0.95"}, "loewdin_charges_e": {"Si53": 0.82, "F80": -0.45, "F85": -0.47, "H86": 0.49, "mean of all atoms": 0.04}, "gap_eV": {"r²SCAN+rVV10": 1.65, "HSE06-D3(BJ)": 2.07}, "dipole_e_Å": -1.35}, {"state": "the surface after the step", "is": "a minimum", "lengths_Å": {"Si42–H86": 1.48}, "stiff_vibrations_per_cm": [2241], "bonded_neighbours_Å": {"Si42": "H86 1.48, Si37 2.35, Si34 2.36, Ge50 2.38", "H86": "Si42 1.48"}, "loewdin_charges_e": {"Si42": 0.12, "H86": 0.01, "mean of all atoms": 0.04}, "gap_eV": {"r²SCAN+rVV10": 1.65, "HSE06-D3(BJ)": 2.07}, "band_edges_from_the_vacuum_eV": {"r²SCAN+rVV10": {"highest_filled": -7.13, "lowest_empty": -5.48}, "HSE06-D3(BJ)": {"highest_filled": -7.48, "lowest_empty": -5.4}}, "dipole_e_Å": -1.44}, {"state": "the leaving gas", "is": "a molecule of SiF₄", "lengths_Å": {"Si49–F85": 1.56}, "bonded_neighbours_Å": {"Si49": "F83 1.56, F85 1.56, F81 1.56, F73 1.56", "F85": "Si49 1.56"}, "loewdin_charges_e": {"Si49": 2.19, "F85": -0.47, "mean of all atoms": 0.06}, "homo_lumo_gap_eV": {"r²SCAN+rVV10": 10.51, "HSE06-D3(BJ)": 11.53}}]}, "structures": {"about": "Positions in Å of the reacting groups and the atoms that hold them, with the vacuum along +z. The minima and saddles are r²SCAN+rVV10's. The slab is periodic in its plane, so two bonded atoms may be printed a cell apart.", "the surface before the step": "Si34 5.58 8.38 12.58; Si37 8.18 5.51 12.48; Si42 6.97 7.00 13.89; Si49 5.62 6.71 15.78; Ge50 8.88 7.86 15.07; F73 4.08 6.39 15.52; F81 5.56 8.24 16.23; F83 6.16 5.88 16.99", "the surface after the step": "Si34 5.56 8.31 12.59; Si37 8.27 5.54 12.39; Si42 7.00 6.91 13.81; Ge50 8.81 7.79 15.09; H86 6.25 6.02 14.73"}, "run_times": ["r²SCAN+rVV10 relaxation, with the learned potential PET-MAD choosing the steps, 17 runs (80 to 86 atoms): 42 to 320 s each on 16 vCPUs (AMD EPYC, Intel Xeon).", "r²SCAN+rVV10 single point, with a search for lower electronic states, 17 runs (80 to 86 atoms): 64 to 449 s each on 16 vCPUs (AMD EPYC, Intel Xeon, Intel Xeon 6975P-C).", "search for the lowest product with the learned potential PET-MAD and D3(BJ), 3 runs (82 to 86 atoms): 81 to 338 s each on 16 vCPUs (AMD EPYC, Intel Xeon).", "r²SCAN+rVV10 relaxation of a molecule in the DFT code, with the learned potential PET-MAD choosing the steps, 4 runs (2 to 5 atoms): 11 to 145 s each on 8 vCPUs (AMD EPYC, Intel Xeon).", "r²SCAN+rVV10 single point of a molecule in the DFT code, with a search for lower electronic states, 4 runs (2 to 5 atoms): 17 to 36 s each on 8 vCPUs (AMD EPYC, Intel Xeon).", "relaxations with the learned potential PET-MAD and D3(BJ) (84 atoms): 190 s on 8 vCPUs (AMD EPYC).", "search for the step's paths with the learned potential PET-MAD and D3(BJ), 2 runs (86 atoms): 5,923 to 6,590 s each on 16 vCPUs (AMD EPYC).", "starts for a second search with the learned potential PET-MAD and D3(BJ), 2 runs (86 atoms): 258 to 296 s each on 8 vCPUs (AMD EPYC).", "searches for saddles and their ends with a learned potential, and not DFT, 2 runs (86 atoms): 95 to 155 s each on one shared H100.", "r²SCAN+rVV10 search for saddles and their ends in the DFT code, with the learned potential PET-MAD choosing the steps, 2 runs (86 atoms): 6,407 to 11,021 s each on 16 vCPUs (AMD EPYC, Intel Xeon).", "first guesses at the step's saddles with the learned potential PET-MAD and D3(BJ) (86 atoms): 311 s on 16 vCPUs (AMD EPYC).", "relaxations with a learned potential, and not DFT (81 atoms): 12 s on one shared H100.", "checks of the proposed structures with the learned potential PET-MAD and D3(BJ) (86 atoms): 34 s on 8 vCPUs (Intel Xeon).", "rev-vdW-DF2 single point of a molecule in the DFT code, with a search for lower electronic states, 2 runs (2 to 5 atoms): 9 to 17 s each on 8 vCPUs (AMD EPYC).", "RPBE single point of a molecule in the DFT code, with a search for lower electronic states, 2 runs (2 to 5 atoms): 6 to 10 s each on 8 vCPUs (AMD EPYC).", "HSE06-D3(BJ) single point of a molecule in the DFT code, with a search for lower electronic states, 2 runs (2 to 5 atoms): 12 to 16 s each on 8 vCPUs (AMD EPYC).", "ωB97M-V single point of a molecule in the DFT code, with a search for lower electronic states, 2 runs (2 to 5 atoms): 30 to 40 s each on 8 vCPUs (AMD EPYC).", "rev-vdW-DF2 single point, with a search for lower electronic states, 4 runs (81 to 86 atoms): 55 to 187 s each on 16 vCPUs (AMD EPYC, Intel Xeon).", "RPBE single point, with a search for lower electronic states, 4 runs (81 to 86 atoms): 54 to 173 s each on 16 vCPUs (AMD EPYC, Intel Xeon).", "HSE06-D3(BJ) single point, with a search for lower electronic states (84 atoms): 20 s on one H200.", "ωB97M-V single point, with a search for lower electronic states, 4 runs (81 to 86 atoms): 1,879 to 6,092 s each on 16 vCPUs (AMD EPYC, Intel Xeon, Intel Xeon 6975P-C).", "HSE06-D3(BJ) single point, with a search for lower electronic states, 3 runs (81 to 86 atoms): 864 to 1,660 s each on 16 vCPUs (Intel Xeon, Intel Xeon 6975P-C).", "r²SCAN+rVV10 force constants by finite differences in the DFT code, 4 runs (81 to 86 atoms): 559 to 2,074 s each on 16 vCPUs (AMD EPYC, Intel Xeon, Intel Xeon 6975P-C).", "r²SCAN+rVV10 force constants by finite differences in the DFT code, 2 runs (2 to 5 atoms): 25 to 86 s each on 8 vCPUs (AMD EPYC)."]}